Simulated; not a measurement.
{"formula": "Tl2Sc2UTe6", "space_group": "C2/m", "property": "magnetic ground state among collinear orders", "method": {"name": "r²SCAN+rVV10", "program": "dft", "known_error": "On compounds of Ce, Yb and the actinides in our tests, it told rightly whether a magnet has a net moment or is an antiferromagnet in 29 of 41, and gave moments to 30 of 43 that have no magnetic order. Its competing phases and elements may have used any of our builds. Put on one zero, their energies agreed within 0.13 meV per atom in nine of ten, but about one magnetic run in fifty ended in another state."}, "notes": ["The moments are spins alone, and a site's is that within a sphere whose radius is about 0.4 of its atom's shortest bond.", "A label such as Te1 counts that element's sites, in the structure's order.", "The values with spin–orbit coupling rest on a further run, with no atom moved and the spins started along c. All the others leave it out. A small change in an actinide's spin doesn't show that the coupling matters little.", "A partly filled 5f shell has several states in r²SCAN, and a calculation can end in one that is up to 0.1 eV per atom above the lowest, with another gap and another ranking of the magnetic orders.", "The moments on uranium are the spins alone, without the orbital moment, which opposes the spin and is usually as large or larger. The real moments on uranium, and their order, may be quite different, or they may vanish.", "The fillings of the 5f orbitals in these states weren't compared, so some of the difference between them may not be a coupling of the spins.", "With moments on an open 5f shell, the gap in r²SCAN+rVV10 was typically one to two thirds of HSE06's in our tests, both without spin–orbit coupling, which may narrow them.", "With spin–orbit coupling a gap in r²SCAN+rVV10 is usually too narrow, so it needn't be nearer the real one than the gap without."], "caution": "Some of these results are doubtful; see the notes after them.", "structure": {"cell": {"a": 7.332, "b": 12.832, "c": 8.432, "beta": 106.8}, "sites": [["Tl", "4g", 0, 0.1609, 0], ["Sc", "4h", 0, 0.3308, 0.5], ["U", "2c", 0, 0, 0.5], ["Te", "4i", 0.2795, 0, 0.2914], ["Te", "8j", 0.242, 0.1714, 0.7104]], "relaxed_in": "r²SCAN+rVV10", "starting_structure": "a calculated one from the Alexandria database"}, "values": {"magnetic_order": "antiferromagnetic", "kind_of_order_is_decided_in_this_method": true, "net_moment_μB_per_formula_unit": 0.0, "site_moments_μB": {"U": [2.18, -2.18], "Te1": [0.04, -0.04]}, "with_spin_orbit": {"sizes_of_spin_moments_μB": {"U": 2.03}}, "without_it_on_the_same_k_points": {"sizes_of_spin_moments_μB": {"U": 2.18}}, "list_of_orders": [{"order": "the ground state's order (spins opposed in all of the U–U pairs at 7.32 Å, half at 7.40 Å and none at 8.43 Å)", "energy_meV_per_magnetic_atom": -19.9}, {"order": "spins opposed in all of the U–U pairs at 7.32 Å, half at 7.40 Å and all at 8.43 Å", "energy_meV_per_magnetic_atom": -19.7}, {"order": "spins opposed in none of the U–U pairs at 7.32 Å, all at 7.40 Å and none at 8.43 Å", "energy_meV_per_magnetic_atom": -2.1}, {"order": "spins opposed in none of the U–U pairs at 7.32 Å, none at 7.40 Å and all at 8.43 Å", "energy_meV_per_magnetic_atom": -1.8}, {"order": "parallel spins", "energy_meV_per_magnetic_atom": 0}]}, "ground_state": {"method": "r²SCAN+rVV10", "program": "dft", "energy_above_hull_meV_per_atom": 36}, "notes_on_the_results": {"notes": ["By their coarse meshes of k-points, the list's energies can be several meV off.", "Spins are opposed in all of the U–U pairs at 7.33 Å and in half at 7.39 Å. The spins form alternating (110) layers, 6.2 Å apart. With its spins parallel, the net moment is 2.00 μB per formula unit, which counts the spin outside the spheres too.", "This is the lowest state found from seven collinear starts. The list's distances and energies, per U, are from rougher runs with fewer k-points, on the structure relaxed from parallel spins. With the two compared states relaxed and with the full k-points, this state lies 23 meV per U below parallel spins. The list leaves out further states, from +44 up.", "In its magnetic order, a distortion strains the crystal by up to 0.4%, which is averaged out in the structure that is given.", "The ground state's band edges weren't searched for again with spin–orbit coupling, so its gap with that may be too wide."]}}